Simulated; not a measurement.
{"formula": "TiV4Al", "space_group": "Cmmm", "property": "orbital make-up of the electronic states", "method": {"name": "r²SCAN, with Löwdin's projections of the states", "program": "our DFT code", "known_error": "In our tests on 61 crystals, our DFT code and VASP agreed within 0.05 eV on a centre and 1 point on a share nine times in ten, but another choice of orbitals often changes a share by 10 to 60% of itself, and typically moves a centre by 0.1 eV, or by 0.3 for an early metal's d and 0.7 for a metal's p."}, "notes": ["Our DFT code projects the states on free atoms' orbitals, made orthogonal by Löwdin's method, and our own script averages over energy, so counts and shares are approximate.", "A shell's centre is the mean energy of the middle 80% of its filled states, over all its element's atoms, and its marks are the means around their 10% and 90% points. Its count includes its share of the bonds, so a formally empty shell has one too.", "Energies are from the Fermi level, and states are counted down to −17 eV. A shell may have gaps between its marks, so its centre is a mean and needn't be a level. Weight in a distant band can pull a mark far out, and the centre too.", "Densities of states are of both spins, and are converged to about 5%, except beside narrow peaks and in dips. Those at the Fermi level are averaged over about 0.1 eV, so beside a steep edge they take in its tail.", "The rest of the states lies in shells that aren't named, such as most elements' outer s, or in no orbital, as between the atoms. Most metals' empty p shells aren't projected on, so their neighbours' counts and shares take in part of that weight.", "The remaining notes are on the crystal's structure and ground state.", "r²SCAN can give a metal moments that are too large, or that the real one lacks, and can choose the wrong order.", "r²SCAN's large moments on V made several metals' volumes over 5% too large in our tests."], "structure": {"cell": {"a": 4.37, "b": 9.288, "c": 4.376}, "sites": [["Ti", "2a", 0, 0, 0], ["V", "4i", 0, 0.3176, 0], ["V", "4j", 0, 0.1729, 0.5], ["Al", "2c", 0.5, 0, 0.5]], "relaxed_in": "r²SCAN", "starting_structure": "a calculated one from the Alexandria database"}, "values": {"filled_shells": {"Ti 3d": {"electrons_per_atom": 2.9, "centre_eV": -1.49, "lower_mark_eV": -3.3, "upper_mark_eV": -0.3}, "V 3d": {"electrons_per_atom": 3.9, "centre_eV": -1.66, "lower_mark_eV": -3.1, "upper_mark_eV": -0.5}, "Al 3p": {"electrons_per_atom": 2.7, "centre_eV": -2.69, "lower_mark_eV": -4.6, "upper_mark_eV": -0.8}}, "states_at_the_fermi_level_per_eV_per_atom": 0.75, "mean_states_per_eV_per_atom_in_ranges_from_the_fermi_level": {"−1.5 to 0 eV": 1.14, "−0.3 to 0 eV": 0.84, "0 to 0.3 eV": 0.9, "0 to 1.5 eV": 0.94}, "shares_at_the_fermi_level_percent": {"V 3d": 67, "Ti 3d": 19, "Al 3p": 5, "the rest": 10}, "states_at_the_fermi_level_per_eV_per_atom_of_its_element": {"Ti 3d": 0.85, "V 3d": 0.75, "Al 3p": 0.21}}, "ground_state": {"method": "r²SCAN", "program": "our DFT code", "energy_above_hull_meV_per_atom": 62, "magnetic_order": "antiferromagnetic"}, "notes_on_the_results": {"notes": ["Within 1.5 eV of the Fermi level the density of states, per eV and atom and averaged over about 0.1 eV, is highest (1.62) at −1.25 eV. It stays above half of that from −2.68 to −0.63 eV, which reaches beyond those 1.5 eV. Within 1.5 eV of the Fermi level it is lowest (0.55) at +1.20 eV."]}, "run_times": {"this_property": ["Our DFT code, r²SCAN single point with density of states (12 atoms, 256 k-points, 1,575-point k-mesh for the density of states, spin-polarised): 42 s on 16 vCPUs (AMD EPYC)."]}}